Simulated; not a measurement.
{"formula": "Sc6Sn2Si", "space_group": "P-62m", "property": "magnetic ground state among collinear orders", "method": {"name": "r²SCAN", "program": "dft", "known_error": "On metals with no moment on V to Ni or in an f shell in our tests, it told rightly whether a magnet has a net moment or is an antiferromagnet in 4 of 7, gave moments to 7 of 18 that have no magnetic order, and made weak magnets' moments several times too large. Its competing phases and elements may have used any of our builds. Put on one zero, their energies agreed within 0.13 meV per atom in nine of ten, but about one magnetic run in fifty ended in another state."}, "notes": ["The moments are spins alone, and a site's is that within a sphere whose radius is about 0.4 of its atom's shortest bond.", "A label such as Sc1 counts that element's sites, in the structure's order.", "The values with spin–orbit coupling rest on a further run, with no atom moved and the spins started along c. All the others leave it out.", "The polarisation is averaged over about 0.1 eV.", "r²SCAN can give a metal moments that are too large, or that the real one lacks, and can choose the wrong order."], "caution": "Some of these results are doubtful; see the notes after them.", "values": {"magnetic_order": "ferromagnetic", "kind_of_order_is_decided_in_this_method": true, "net_moment_μB_per_formula_unit": 5.85, "magnetisation_T": 0.33, "site_moments_μB": {"Sc1": 0.5, "Sc2": 0.58, "Sn": -0.06, "Si": -0.08}, "spin_polarisation_at_fermi_level_percent": 35, "with_spin_orbit": {"sizes_of_spin_moments_μB": {"Sc": 0.53}, "net_spin_moment_μB_per_formula_unit": 5.8}, "without_it_on_the_same_k_points": {"sizes_of_spin_moments_μB": {"Sc": 0.53}, "net_spin_moment_μB_per_formula_unit": 5.8}, "list_of_orders": [{"order": "parallel spins", "energy_meV_per_magnetic_atom": 0}, {"order": "spins opposed in 2/3 of the Sc1–Sc2 pairs at 3.39 Å, none of the Sc1–Sc1 pairs at 4.03 Å, 4/9 of the Sc2–Sc2 pairs at 4.04 Å and none of the Sc1–Sc1 pairs at 5.16 Å (0.4 μB on Sc)", "energy_meV_per_magnetic_atom": 29}, {"order": "parallel spins (0.2 to 0.5 μB on only 5/6 of the Sc)", "energy_meV_per_magnetic_atom": 37}]}, "structure": {"cell": {"a": 7.64, "c": 4.035}, "sites": [["Sc", "3f", 0.2427, 0, 0], ["Sc", "3g", 0.5995, 0, 0.5], ["Sn", "2c", "1/3", "2/3", 0], ["Si", "1b", 0, 0, 0.5]], "relaxed_in": "r²SCAN", "starting_structure": "a calculated one from the Alexandria database"}, "ground_state": {"method": "r²SCAN", "program": "dft", "energy_above_hull_meV_per_atom": 5}, "notes_on_the_results": {"notes": ["By their coarse meshes of k-points, the list's energies can be several meV off.", "This is the lowest state found from ten collinear starts. The list's distances and energies, per Sc, are from rougher runs with fewer k-points, on the structure relaxed from parallel spins. With the two compared states relaxed and with the full k-points, the best other state lies 28 meV per Sc higher. The list leaves out further states, from +52 up."]}}